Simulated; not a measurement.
{"series": "Hf0.5Zr0.5O2 with 2 X on cation sites and 2 anion vacancies, in a cell of 32 formula units, as a (111) film at +2% strain", "what_changes": "the element X", "about": "These values are gathered from the members' own records, and the series may have further members that aren't given here. A pair of members is compared in the methods that have both. The methods disagree on it if two put it in opposite orders, each by more than any stated margin, and it's otherwise too close to tell if one is within that margin. Signs are counted likewise. A percentage is null where the mean size is within the margin. Agreement between methods doesn't show that they're right.", "quantities": [{"quantity": "the monoclinic (P2₁/c) phase's energy over that of the polar phase in the film's named orientation, in meV per formula unit"}, {"quantity": "the tetragonal (P4₂/nmc) phase's energy over that of the polar phase in the film's named orientation, in meV per formula unit"}, {"quantity": "the best-oriented polar phase's energy over that of the polar phase in the film's named orientation, in meV per formula unit"}, {"quantity": "the polar phase's gap, in eV", "methods_and_checks": ["DFT, from structures that the learned potential PET-MAD proposed. Each semilocal functional has its own relaxations, and any other method is a single point on those of r²SCAN+rVV10. A film is a bulk cell, strained from its own composition's stress-free polar phase. The gap counts a defect's level. The nearest checks against measurements follow. The HSE06 gap, against a film of Hf0.5Zr0.5O2: 6% too high on 1 value (mark 10%). This met our marks."], "agreement": {"margin": 0.03, "all methods": {"on_each_pair's_order": {"agree": 3, "disagree": 2, "too_close_to_tell": 1}}, "r²SCAN against r²SCAN+rVV10": {"on_each_pair's_order": {"agree": 3, "disagree": 1, "too_close_to_tell": 2}, "mean_difference": 0.085, "mean_absolute_difference_as_percent_of_the_mean_size": 2.1}, "PBEsol against r²SCAN+rVV10": {"on_each_pair's_order": {"agree": 3, "disagree": 1, "too_close_to_tell": 2}, "mean_difference": -0.4, "mean_absolute_difference_as_percent_of_the_mean_size": 9.7}, "LDA against r²SCAN+rVV10": {"on_each_pair's_order": {"agree": 5, "disagree": 0, "too_close_to_tell": 1}, "mean_difference": -0.447, "mean_absolute_difference_as_percent_of_the_mean_size": 10.9}, "HSE06 against r²SCAN+rVV10": {"on_each_pair's_order": {"agree": 5, "disagree": 0, "too_close_to_tell": 1}, "mean_difference": 1.11, "mean_absolute_difference_as_percent_of_the_mean_size": 27.0}}}, {"quantity": "the barrier to uniform reversal across the cation planes, in meV per formula unit"}, {"quantity": "the barrier on the lowest free path found, in meV per formula unit"}, {"quantity": "the polarisation that reverses across the cation planes, in μC/cm²", "methods_and_checks": ["DFT, from structures that the learned potential PET-MAD proposed. Each semilocal functional has its own relaxations, and any other method is a single point on those of r²SCAN+rVV10. A film is a bulk cell, strained from its own composition's stress-free polar phase. The nearest checks against measurements follow, for r²SCAN+rVV10. The polarisation by the tetragonal route, against spontaneous ones inferred from Y-doped HfO2 films: 12% off on 3 values (mark 20%). This met our marks. That polarisation, against √3 times the remanent one of (111) HfO2 films with Ce, Y or Zr: 2.1 times as large on 5 values (mark 20%); the changes are 46% off; 2 of 2 go the right way. This missed our marks. A remanent value counts only the part of a film that is polar and switches."]}]}